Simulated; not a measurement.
{"formula": "KI", "space_group": "Fm-3m", "property": "the thermal expansion, the Grüneisen parameter, and the volume and bulk modulus when warm", "method": {"name": "quasi-harmonic phonons, starting from the crystal as relaxed in r²SCAN+rVV10", "program": "The DFT code; the learned potential PET-OMAD; the learned potential PET-MAD; the learned potential PET-OMat", "settings": {"functional": "PBEsol", "axes": false}, "run_in": "PBEsol", "by_quantity": ["bulk modulus: PBEsol, Reuss's bound at 300 K, on the crystal relaxed again in that", "Grüneisen parameter, linear thermal expansion: PBEsol, quasi-harmonic to first order, at 300 K, on the crystal relaxed again in that", "heat capacity: PBEsol, quasi-harmonic to first order, at constant pressure, with the electrons' part, if any, at 300 K, on the crystal relaxed again in that"], "in_general": "Phonons at a few wavevectors are calculated with the crystal pulled and pushed, after relaxing it in the chosen functional. Grüneisen's relation gives the expansion, at the volume of 0 K. Further anharmonicity and magnetic disorder are left out. For 50 simple crystals at 300 K, PBEsol and r²SCAN were typically 5–10% off measurement, and one time in ten a quarter off (Adachi, 2009; Corruccini and Gniewek, 1961; others). The DFT code gives the forces and stresses. Our own scripts take the compliance and the phonons by finite differences, and sum over the modes. Learned potentials, on structures that they relaxed, usually guide the choice of wavevectors and swelling.", "caveats": ["Learned potentials only chose its wavevectors and screened its stability.", "Here the full approximation takes each frequency as a straight line in the strain. In our test on seven cubic crystals, a fifth to a third of its rise over the first-order value came from that simplification.", "This first-order formula was chosen here over the full quasi-harmonic one because it matched measured expansions better, and this crystal may have been among those compared."]}, "caution": "Some of these results are doubtful; see the notes after them.", "structure": {"cell": {"a": 7.006}, "sites": [["K", "4a", 0, 0, 0], ["I", "4b", 0.5, 0.5, 0.5]], "relaxed_in": "r²SCAN+rVV10", "starting_structure": "a measured one from the Crystallography Open Database"}, "values": {"mean_linear_thermal_expansion_at_300_K_by_PBEsol_in_10⁻⁶/K": 42.5, "mean_linear_thermal_expansion_from_300_to_1000_K_by_PBEsol_in_10⁻⁶/K": null, "mean_Grüneisen_parameter_at_300_K_by_PBEsol": 1.59, "thermal_pressure_coefficient_at_300_K_by_PBEsol_in_MPa/K": 1.51, "Reuss_bulk_modulus_at_300_K_by_PBEsol_in_GPa": "10.2 (and 12.2 at 0 K without vibrations)", "heat_capacity_at_constant_pressure_at_300_K_by_PBEsol_in_J/(K·mol_of_atoms)": 26.1, "volume_at_300_K_with_vibrations_by_PBEsol_in_Å³_per_atom": "44.73 (and 43.01 without them)", "mean_linear_thermal_expansion_at_300_K_in_the_full_quasi-harmonic_approximation_by_PBEsol_in_10⁻⁶/K": null, "share_of_the_positive_part_of_the_expansion_at_300_K_that_modes_with_a_negative_Grüneisen_parameter_cancel_by_PBEsol_in_%": 4}, "notes_on_the_results": {"notes": ["Thermal expansion, quasi-harmonic to first order, in the DFT code with PBEsol, after relaxing the crystal again in that method, to 43.01 Å³ per atom. The phonons are frozen waves at 12 special wavevectors, in supercells of up to 12 atoms, with the crystal pulled and pushed by up to 0.8%. As a check, a set that samples the zone more coarsely (5 special wavevectors, in supercells of up to 8 atoms) gives a mean coefficient of 42.0 × 10⁻⁶/K and a mean Grüneisen parameter of 1.58. Both sets were chosen by the learned potentials PET-OMAD and PET-MAD, which give 54.3 and 38.2 × 10⁻⁶/K for the mean coefficient, on structures that the potentials relaxed and DFT didn't.", "At 300 K the mean linear coefficient is 42.5 × 10⁻⁶/K. The mean coefficient is 37.9 at 100 K, 41.8 at 200 K and 42.8 at 400 K. By 500 K its mean length has changed by over 1.7%, beyond which this first-order theory isn't trusted. At face value, and if the crystal stays solid, it gives 42.9 at 500 K, 43.1 at 700 K, 43.1 at 1000 K, 43.1 at 1300 K and an average of 43.0 from 300 to 1000 K, which isn't counted as a result. The modes and the stiffness are kept as at 0 K, so a real crystal's coefficient usually rises further when hot.", "At 300 K the coefficient is the mean Grüneisen parameter, 1.59, times the heat capacity, 0.94 J/(K cm³), over three times the bulk modulus, 11.8 GPa by Reuss's bound, all at the volume that zero-point motion gives at 0 K. The first two multiply to the thermal pressure coefficient, by which the pressure rises at fixed volume: 1.51 MPa/K. The full quasi-harmonic approximation, which lets the crystal soften as it swells, gives 61.1 × 10⁻⁶/K, which differs by over 15%, and so isn't counted as a result. In our test on alkali halides it was, in PBEsol, 30 to 60% above measurement, and in r²SCAN 10 to 25%, while the first-order value was within 10% in both. Here the full approximation takes each frequency as a straight line in the strain. In our test on seven cubic crystals, a fifth to a third of its rise over the first-order value came from that simplification.", "The lower half of the modes, at 44 cm⁻¹ on average and with 89% of their kinetic energy on I, have a Grüneisen parameter of 1.01, and add 13.5 × 10⁻⁶/K to the mean coefficient. For the upper half (102 cm⁻¹, 89% on K) those are 2.19 and 29.0. In the coarser set of wavevectors the parameters differ from these by up to 0.03, and the frequencies by up to 1%. Modes with a negative Grüneisen parameter cancel 4% of what the rest adds. In the coarser set that share is 5%.", "Zero-point motion changes the static crystal's volume by +0.78%, and warming to 300 K by a further +3.21%, which makes 44.73 Å³ per atom. That takes the bulk modulus from the static crystal's 12.2 GPa to 10.2. The heat capacity at 300 K is 24.6 J/(K·mol of atoms) at constant volume, and 26.1 at constant pressure.", "The calculated modes' frequencies follow, in cm⁻¹ at the volume of 0 K, with each one's Grüneisen parameter under an even pressure in brackets. At q = (1/6, 1/6, 1/6), which stands for 3.7% of the zone: 2 × 23 (2.21), 30 (1.50), 2 × 96 (2.44), 132 (1.28). At L, which stands for 1.9% of the zone: 2 × 50 (2.32), 64 (1.38), 2 × 88 (2.32), 127 (1.28). At q = (1/3, 0, 0), which stands for 3.7% of the zone: 2 × 15 (−0.86), 44 (2.47), 2 × 98 (2.49), 122 (1.28). At q = (1/2, 1/6, 1/6), which stands for 11.1% of the zone: 30 (0.93), 34 (0.94), 57 (2.05), 94 (2.37), 97 (2.48), 119 (1.45). At q = (2/3, 1/3, 1/3), which stands for 14.8% of the zone: 45 (1.83), 51 (1.78), 57 (1.06), 92 (2.42), 93 (2.42), 119 (1.52). At q = (1/2, 1/2, 1/6), which stands for 11.1% of the zone: 39 (0.57), 50 (2.34), 60 (1.65), 88 (2.33), 97 (2.45), 120 (1.44). At q = (1/3, 1/3, 0), which stands for 7.4% of the zone: 23 (−0.70), 40 (2.58), 49 (1.86), 91 (2.36), 99 (2.50), 125 (1.30). At q = (5/6, 1/6, 1/6), which stands for 11.1% of the zone: 34 (0.39), 40 (0.44), 51 (0.25), 98 (2.52), 100 (2.49), 107 (2.19). At X, which stands for 1.9% of the zone: 2 × 28 (−1.02), 48 (−0.46), 2 × 100 (2.55), 105 (2.52). At q = (2/3, 1/3, 0), which stands for 14.8% of the zone: 32 (−0.68), 47 (1.87), 57 (1.27), 93 (2.43), 101 (2.52), 111 (1.69). At q = (5/6, 1/2, 1/6), which stands for 11.1% of the zone: 44 (0.47), 45 (0.40), 56 (1.68), 94 (2.33), 100 (2.51), 109 (1.94). At q = (1, 1/3, 0), which stands for 7.4% of the zone: 36 (−0.69), 45 (−0.46), 49 (1.59), 99 (2.14), 102 (2.54), 104 (2.52). Here q is in the reciprocal axes of the conventional cell.", "In DFT the crystal is stable at the wavevectors that were calculated, near the volume that zero-point motion gives it, and hasn't been tested elsewhere. It is stable throughout the zone in the learned potentials PET-OMAD, PET-MAD and PET-OMat, on structures that the potentials relaxed and DFT didn't. Left out are defects, melting and other changes of phase, and any anharmonicity beyond the modes' shift with strain."], "on_the_method": {"caveats": ["The full quasi-harmonic approximation, which lets the crystal soften as it swells and here, as a simplification, takes each frequency as a straight line in the strain, gives 61.1 × 10⁻⁶/K, which differs by over 15%, and so isn't counted as a result. In our test on alkali halides it was, in PBEsol, 30 to 60% above measurement, and in r²SCAN 10 to 25%, while the first-order value was within 10% in both."]}}, "run_times": {"this_calculation": ["PBEsol single point, 57 runs: from 1 s (2 atoms, 5×5×5 k-mesh) to 46 s (12 atoms, 24 k-points) on 4 vCPUs (Intel Xeon), summing to 23 min.", "PBEsol relaxation, 2 runs (2 atoms): 2 s (5×5×5 k-mesh, 4 steps) and 2 s (432 k-points, 2 steps) on 4 vCPUs (Intel Xeon).", "The learned potential PET-OMAD, relaxation, and quasi-harmonic phonons in supercells (2-atom unit cell): 26 s on 4 vCPUs (AMD EPYC).", "The learned potential PET-MAD, relaxation, and quasi-harmonic phonons in supercells (2-atom unit cell): 23 s on 4 vCPUs (AMD EPYC).", "The learned potential PET-OMat, relaxation, and quasi-harmonic phonons in supercells (2-atom unit cell): 18 s on 4 vCPUs (AMD EPYC).", "Together these used 96 vCPU-minutes."]}}